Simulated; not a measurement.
{"formula": "HfN", "space_group": "Fm-3m", "property": "dilute substitutional solute", "of": {"solute": "Mn"}, "method": {"name": "r²SCAN supercell, relaxed in a fixed cell and corrected for its strain", "program": "dft", "known_error": "In pure non-magnetic metals, plain r²SCAN missed 22 measured heats of solution by 0.13 eV on average and up to 0.5, 32 changes of volume by 0.6 Å³ and up to 3.8, with transition metals' the worst, and 18 bindings with a vacancy by 0.07 eV and up to 0.2, and all three heats at saturation were 0.3 to 0.7 eV too high; no compound was checked."}, "notes": ["One atom of Mn took the place of one of Hf or N in a supercell of 54 atoms that repeats every 9.6 Å, and the atoms were relaxed in the fixed cell. Each of two unlike sites was calculated.", "No site between the atoms was calculated. Each relaxation kept its starting symmetry, so a lower form with less would have been missed. Zero-point motion and the entropy of vibrations are left out.", "The values leave out spin–orbit coupling.", "The remaining notes are on the crystal's structure and ground state.", "A real form can lie above another if it is made at high pressure or temperature. DFT can also misrank two forms, as r²SCAN puts rutile above anatase, and hcp Co above bcc."], "caution": "The crystal's structure or ground state is in some doubt; see the notes after the results.", "values": {"replaces": "Hf", "heat_of_solution_from_its_element_eV": 0.89, "chemical_potential_of_the_replaced_atom_for_that_heat_from_its_element_eV": -1.16, "heat_of_solution_at_saturation_eV": 0.89, "change_of_volume_Å3_per_solute_atom": -1.1, "solute_moment_μB": 4.0}, "structure": {"cell": {"a": 4.525}, "sites": [["Hf", "4a", 0, 0, 0], ["N", "4b", 0.5, 0.5, 0.5]], "relaxed_in": "r²SCAN", "starting_structure": "a measured one from the Crystallography Open Database"}, "ground_state": {"method": "r²SCAN", "program": "dft", "energy_above_hull_meV_per_atom": 39, "magnetic_order": "none"}, "notes_on_the_results": {"notes": ["Its heat of solution on Hf is 0.89 eV, counted from antiferromagnetic δ-Mn (space group Im-3m, lower in r²SCAN than its usual form). That is for the growth of the host that favours the solute most, with a chemical potential, counted from the element at 0 K, of −1.16 eV for Hf, in equilibrium with solid Hf₁₁N₁₂ from OQMD. It would be 4.26 eV on N, in the growth that favours each. So those differences aren't site preferences. In a growth in which the host is poorest in Hf, the Mn prefers the site of Hf to that of N by 4.00 eV. In a growth in which the host is poorest in N, the Mn prefers the site of Hf to that of N by 2.74 eV. None of the compounds of Mn that were calculated would form first in that growth, so the heat at saturation is the same. The higher that is, the less dissolves.", "Relaxing moves the nearest atoms: 6 N by 0.02 Å outwards on average. By the cell's stress and the host's bulk modulus, each atom of Mn would shrink the crystal by 1.1 Å³, or 10% of a mean atom's volume. The Mn has a moment of 3.95 μB. A real solute's may fluctuate or be screened, which this calculation can't show, and its size and heat depend on it. The cell has a net moment of 4.10 μB, along the solute's.", "The remaining notes are on the crystal's structure and ground state.", "The crystal lies 39 meV per atom above another structure of this formula, one from OQMD in space group P6_3/mmc."]}, "run_times": {"this_property": ["Choice of a supercell: 3 s on 16 vCPUs (AMD EPYC).", "r²SCAN single point, 3 runs (2 atoms, 18×18×18 k-mesh): 5 to 7 s each on 4 vCPUs (AMD EPYC), summing to 17 s.", "r²SCAN single point, 4 runs (54 atoms): from 25 s (3×3×3 k-mesh, spin-polarised) to 55 s (6×6×6 k-mesh, spin-polarised) on 16 vCPUs (AMD EPYC), summing to 2.6 min.", "r²SCAN relaxation in a fixed cell, 7 runs (54 atoms, 3×3×3 k-mesh): from 15 s (4 steps) to 55 s (spin-polarised, 6 steps) on 16 vCPUs (AMD EPYC), summing to 3.6 min.", "Together these used 1.7 vCPU-hours.", "Its runs, timed or not, include those on the perfect crystal, but not any shared ones behind its elements' energies and its competing phases."]}}